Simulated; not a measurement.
{"material": "amorphous Si₃₂Ge₂₅Se₄₃", "family": "infrared chalcogenide glasses", "design": {"base": "Se", "second": "Ge", "second_percent": 25, "third": "Si", "third_percent": 32, "fourth": null, "fourth_percent": 0}, "nominal_atomic_percent": {"Ge": 25.0, "Se": 43.0, "Si": 32.0}, "method": "One cell of this glass, which learned potentials quenched from the melt and DFT then relaxed. One cell's values scatter about the glass's. The melts were cooled under a load, which was chosen to bring six trial glasses near their measured densities. So fast a quench leaves more disorder than a real glass has, and the composition may really crystallise or unmix. VASP then calculated the cells in r²SCAN+rVV10 at one k-point, without spin. A learned potential proposes how the ions follow a strain or a field, and directions in which it slides are pinned. That can leave one cell's modulus a fifth too high. The moduli are Voigt's averages, an upper bound. Neighbours are counted within 0.4 Å of the sum of their covalent radii but not across four-membered rings, and their means are over the atoms. The mean bond length averages each kind of bond's median. The formation energy is from the elements' crystals and molecules, with no correction. The electrons' responses are plain r²SCAN's. The spectrum is of independent electrons on a finer mesh, with the empty bands raised by HSE06's shift. Tauc's line is fitted where α is 100,000 to 400,000 per cm. The index is at 1550 nm, from that spectrum alone. The index leaves out the defects' absorption, below the Tauc gap or under 0.25 eV in r²SCAN. A nearly gapless cell's index can be a fifth from the others'.", "check_against_measurements": {"summary": "Against measurements on chalcogenide films and glasses, this method's mean error, and its root-mean-square error in a change, were: density 3% low and 4% (32 cases, and 1 with no value); Young's modulus 14% low and 20% (32 cases); index 7% high and 11% (18 cases); dielectric constant κ 4% high and 24% (8 cases, and 2 with no value); Tauc gap 22% low and 29% (27 cases). Over amorphous materials of all sorts, they were 1% high and 2% for 50 bond lengths, and 1% high and 13% for 53 coordination numbers. Between like materials the Tauc gap did no better than predicting no change. There were too few cases to judge dielectric constant κ. No formation energy or thermal conductivity was compared.", "properties": {"density": {"bar": "met", "least_change_taken_as_resolved": "10%"}, "Young's modulus": {"bar": "missed, with an error in a change of 20%, against a bar of 13% and 44% for predicting no change", "least_change_taken_as_resolved": "22%"}, "refractive index": {"bar": "missed, with an error in a change of 11%, against a bar of 3.5% and 22% for predicting no change", "least_change_taken_as_resolved": "13%"}, "mean bond length": {"bar": "missed, with an error in a change of 2.7% among films, against a bar of 2% and 22% for predicting no change", "least_change_taken_as_resolved": "4%"}, "mean coordination number": {"bar": "missed, with an error in a change of 13% (15% among films), against a bar of 10% and 69% for predicting no change", "least_change_taken_as_resolved": "17%"}}, "failed": {"Tauc gap, between like materials": "an error in a change of 29%, against a bar of 9% and 24% for predicting no change"}}, "atoms_in_the_cell": {"Ge": 25, "Se": 43, "Si": 32}, "density_g_per_cm3": 3.914, "youngs_modulus_gpa": 38.616, "mean_coordination": 3.16, "mean_bond_length_angstrom": 2.395, "formation_energy_ev_per_atom": -0.139, "static_dielectric_constant": 12.233, "refractive_index": 3.024, "tauc_gap_ev": 1.325, "bulk_modulus_gpa": 26.741, "shear_modulus_gpa": 15.332, "electronic_dielectric_constant": 8.745, "hse06_gap_between_levels_at_gamma_ev": 0.922, "failures": [], "structure_from_the_learned_potential": {"cubic_cell_side_angstrom": 13.729, "positions_angstrom": {"Ge": [[2.328, 9.576, 1.348], [0.518, 13.225, 1.147], [7.495, 1.888, 13.447], [13.401, 9.463, 7.542], [0.099, 11.954, 7.687], [4.6, 6.698, 8.754], [8.731, 0.565, 4.074], [9.808, 10.581, 13.481], [4.973, 10.635, 5.603], [3.282, 8.771, 6.206], [1.127, 8.223, 9.235], [12.496, 4.938, 8.29], [12.289, 13.29, 9.033], [4.042, 1.114, 5.211], [10.996, 10.21, 7.215], [3.372, 12.472, 5.786], [7.737, 11.943, 8.77], [5.459, 9.614, 12.835], [6.9, 4.158, 12.299], [13.648, 13.076, 5.517], [8.653, 0.529, 1.5], [10.605, 4.148, 0.485], [12.093, 7.133, 7.059], [5.366, 1.987, 1.022], [1.944, 4.871, 6.399]], "Se": [[2.708, 9.679, 12.621], [7.924, 11.909, 0.969], [6.119, 10.734, 10.099], [8.951, 3.774, 2.353], [10.913, 1.484, 4.322], [10.015, 8.201, 6.344], [3.315, 9.048, 8.666], [8.806, 8.446, 0.452], [8.953, 3.928, 8.855], [4.582, 8.794, 1.931], [5.369, 0.493, 3.003], [11.493, 6.134, 1.631], [2.458, 5.876, 12.055], [6.109, 5.613, 0.613], [1.114, 5.846, 8.623], [13.093, 8.189, 12.542], [1.689, 2.738, 2.945], [6.784, 7.599, 8.008], [11.087, 12.067, 10.716], [7.701, 7.189, 3.847], [4.018, 6.414, 6.248], [5.635, 4.404, 3.881], [3.036, 3.162, 8.023], [11.748, 10.477, 1.527], [2.354, 6.405, 3.189], [12.896, 6.247, 4.985], [7.029, 0.038, 11.908], [3.291, 1.865, 11.527], [0.087, 2.905, 13.248], [10.751, 0.818, 7.739], [2.897, 12.315, 10.024], [9.371, 8.86, 10.407], [5.934, 7.555, 11.554], [10.879, 0.412, 0.598], [10.551, 2.048, 11.362], [0.389, 12.768, 12.505], [5.735, 1.326, 8.615], [7.728, 1.991, 5.672], [12.026, 5.46, 10.63], [4.226, 12.625, 13.559], [0.367, 1.682, 5.968], [0.173, 1.44, 9.794], [9.06, 5.383, 12.407]], "Si": [[10.177, 4.219, 10.757], [12.056, 12.747, 1.932], [1.515, 11.594, 4.595], [10.631, 11.264, 5.081], [7.337, 5.297, 2.632], [1.616, 1.437, 7.826], [5.367, 10.592, 3.174], [0.966, 9.471, 5.461], [2.277, 12.908, 7.904], [7.105, 8.681, 9.949], [1.448, 7.919, 11.689], [11.742, 13.122, 4.204], [2.035, 11.796, 2.33], [7.519, 0.418, 9.722], [1.737, 0.233, 11.089], [6.847, 12.013, 6.527], [4.742, 4.117, 1.802], [6.077, 0.57, 6.461], [2.451, 4.596, 1.82], [8.926, 8.777, 2.697], [9.803, 10.811, 9.245], [4.267, 12.386, 2.115], [13.212, 8.298, 4.022], [13.361, 6.656, 0.512], [1.088, 4.926, 13.649], [1.427, 1.67, 0.952], [7.68, 10.77, 2.986], [0.838, 7.789, 2.146], [8.437, 11.999, 4.817], [3.494, 1.109, 13.659], [11.056, 9.403, 3.665], [9.43, 1.728, 9.389]]}}, "structure_relaxed_by_dft": {"cubic_cell_side_angstrom": 13.738, "positions_angstrom": {"Ge": [[2.318, 9.638, 1.35], [0.519, 13.236, 1.206], [7.487, 1.894, 13.437], [13.345, 9.335, 7.45], [0.088, 11.847, 7.781], [4.549, 6.488, 8.861], [8.787, 0.651, 4.045], [9.866, 10.618, 13.463], [5.032, 10.638, 5.746], [3.518, 8.376, 5.867], [1.216, 8.251, 9.151], [12.486, 4.779, 8.27], [12.304, 13.302, 9.022], [3.966, 1.27, 5.292], [11.026, 10.259, 7.213], [3.436, 12.534, 5.796], [7.736, 11.978, 8.693], [5.422, 9.756, 12.931], [6.85, 4.151, 12.3], [13.646, 12.998, 5.6], [8.705, 0.574, 1.485], [10.559, 4.203, 0.399], [12.202, 6.996, 7.033], [5.338, 2.009, 1.01], [1.952, 4.698, 6.556]], "Se": [[2.699, 9.73, 12.625], [7.96, 11.982, 0.937], [6.059, 10.732, 9.913], [9.021, 3.937, 2.386], [11.01, 1.496, 4.273], [10.083, 8.221, 6.188], [3.405, 8.85, 8.377], [8.793, 8.5, 0.489], [8.873, 3.881, 8.817], [4.629, 8.911, 1.869], [5.35, 0.593, 3.043], [11.528, 6.18, 1.517], [2.549, 5.889, 12.075], [6.113, 5.657, 0.58], [1.054, 5.82, 8.724], [13.17, 8.209, 12.45], [1.67, 2.823, 2.979], [6.823, 7.318, 8.191], [11.059, 12.105, 10.712], [7.526, 7.311, 3.798], [4.157, 5.796, 6.49], [5.655, 4.42, 3.841], [2.996, 3.016, 8.141], [11.74, 10.477, 1.483], [2.401, 6.494, 3.2], [12.917, 6.167, 4.9], [6.977, 0.048, 11.892], [3.25, 1.852, 11.58], [0.065, 2.978, 13.297], [10.748, 0.829, 7.708], [2.932, 12.319, 10.055], [9.337, 8.9, 10.36], [5.91, 7.686, 11.677], [10.925, 0.434, 0.567], [10.535, 2.093, 11.356], [0.345, 12.78, 12.561], [5.757, 1.368, 8.621], [7.773, 2.104, 5.618], [11.88, 5.576, 10.549], [4.208, 12.662, 13.636], [0.339, 1.62, 6.015], [0.132, 1.422, 9.88], [8.967, 5.425, 12.348]], "Si": [[10.107, 4.251, 10.701], [12.054, 12.704, 1.903], [1.533, 11.549, 4.679], [10.62, 11.299, 5.075], [7.331, 5.386, 2.609], [1.552, 1.337, 7.896], [5.393, 10.682, 3.249], [1.043, 9.363, 5.477], [2.262, 12.866, 7.92], [7.055, 8.675, 9.96], [1.531, 7.93, 11.622], [11.798, 13.116, 4.188], [2.059, 11.827, 2.423], [7.528, 0.413, 9.717], [1.71, 0.194, 11.129], [6.86, 12.164, 6.452], [4.748, 4.169, 1.774], [6.092, 0.703, 6.431], [2.457, 4.675, 1.834], [8.927, 8.845, 2.729], [9.794, 10.852, 9.216], [4.289, 12.446, 2.193], [13.21, 8.296, 4.069], [13.423, 6.726, 0.462], [1.133, 4.982, 13.646], [1.371, 1.708, 1.009], [7.703, 10.874, 2.965], [0.823, 7.849, 2.164], [8.469, 12.11, 4.783], [3.429, 1.113, 13.712], [10.942, 9.201, 4.023], [9.439, 1.706, 9.377]]}}, "run_times": ["melt and quench on a learned NEP in LAMMPS, and an anneal on PET-MAD-S 1.6, 6 runs (100 atoms): 1,184 to 1,208 s each on 4 vCPUs (AMD EPYC).", "r²SCAN+rVV10 relaxation in VASP, 6 runs (100 atoms): 371 to 1,077 s each on 16 vCPUs (AMD EPYC, Intel Xeon).", "r²SCAN response to a field in VASP, 4 runs (100 atoms): 1,018 to 1,709 s each on 16 vCPUs (AMD EPYC, Intel Xeon).", "r²SCAN+rVV10 force constants in VASP, 4 runs (100 atoms): 380 to 569 s each on 16 vCPUs (AMD EPYC, Intel Xeon).", "r²SCAN+rVV10 elastic constants in VASP, 6 runs (100 atoms): 763 to 917 s each on 16 vCPUs (AMD EPYC, Intel Xeon).", "HSE06 levels in VASP, 4 runs (100 atoms): 132 to 202 s each on 16 vCPUs (Intel Xeon).", "r²SCAN optical spectrum in VASP, 4 runs (100 atoms): 357 to 447 s each on 16 vCPUs (AMD EPYC, Intel Xeon)."]}